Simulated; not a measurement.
{"formula": "AgMnOTe", "space_group": "P4/nmm", "property": "magnetic moments under pressure", "method": {"name": "r²SCAN, from cells of slightly less and more volume with the shape and atoms relaxed, at 0 K", "program": "dft", "known_error": "In our tests of r²SCAN on three strongly magnetic metals, the net moment's fall with pressure was within 12% of the measured one in two of them, but three times too small in YFe₂, and in 29 crystals whose d ln m/d ln V was 1 or more, another meta-GGA found no magnetic order in half, and typically differed by a factor of two in the rest."}, "notes": ["The values leave out spin–orbit coupling.", "The remaining notes are on the crystal's structure and ground state.", "r²SCAN can give a metal moments that are too large, or that the real one lacks, and can choose the wrong order."], "structure": {"origin_choice": 2, "cell": {"a": 3.959, "c": 10.152}, "sites": [["Ag", "2c", 0.25, 0.25, 0.3677], ["Mn", "2c", 0.25, 0.25, 0.9566], ["O", "2a", 0.75, 0.25, 0], ["Te", "2c", 0.25, 0.25, 0.6764]], "relaxed_in": "r²SCAN", "starting_structure": "a calculated one from the Open Quantum Materials Database"}, "values": {"log_moment_slope_with_log_volume": 0.22, "hydrostatic_bulk_modulus_GPa": 56.5}, "ground_state": {"method": "r²SCAN", "program": "dft", "energy_above_hull_meV_per_atom": 81, "magnetic_order": "antiferromagnetic"}, "notes_on_the_results": {"notes": ["With 2% less and more volume (steps of 0.02 in ln V), and the shape and atoms relaxed, in the same magnetic order, the pressure changes by +1.18 and −1.08 GPa, which is a bulk modulus of 56.5 GPa. Each 1% of volume changes a by 0.13% and c by 0.75%.", "The integral of the spin density's size, which is 1.12 μB per atom, changes by −0.44% when squeezed and by +0.42% when stretched, so d ln m/d ln V is 0.22.", "The remaining notes are on the crystal's structure and ground state.", "The crystal's relaxation began in space group Aem2 with 8 atoms in the primitive cell, and ended within 0.03 Å of the higher symmetry of space group P4/nmm."]}, "run_times": {"this_property": ["r²SCAN relaxation in a fixed cell, 6 runs (8 atoms, 588 k-points, spin-polarised): from 34 s (1 step) to 68 s (4 steps) on 16 vCPUs (AMD EPYC), summing to 5.5 min."]}}